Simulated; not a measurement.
{"property": "core-level binding energies and their shifts (XPS)", "surface": "bare 4H-SiC(11-20)", "species": "SiH4 (silane), after a reaction on the surface. It is split into SiH3 (bonded to the surface's C) and H (bonded to the surface's Si). Within the adsorbate 1 Si–H bond opened.", "structure_from": "r²SCAN+rVV10 in our DFT code relaxed it, after a search with a learned potential. That search was for the whole adsorbate and met this product on the way, so other products may lie lower, and the barrier to it wasn't calculated. In that functional it lies at -2.98 eV from the clean slab and the free adsorbate.", "series": ["Core levels of the products of the adsorption of the hydrides of Si, P, S and Cl on bare 4H-SiC(11-20), changing the element", "Core levels of the products of the adsorption of the chlorosilanes on bare 4H-SiC(11-20), changing the number of Cl", "Core levels of the products of the adsorption of SiH4 on the bare nonpolar faces of hexagonal semiconductors, changing the compound"], "slab": "The slab was cut from the bulk crystal, with 7 atomic layers and a bare, relaxed back. The lowest 3 are held. The best arrangements from annealing with the learned potential PET-MAD-S were at most 0.01 eV lower in DFT. Here its cell has 57 Si, 56 C and 4 H in all, on 1.07 nm², which makes 0.93 of the added species per nm².", "definition": "A binding energy is the energy that takes one electron out of that atom's core shell, with the other electrons relaxed and the nuclei held, as in the main line of an X-ray photoelectron spectrum (XPS). It counts from the clean face's vacuum level, with the substrate's own lines held where they are on the clean face, as spectra are aligned in practice. A measured spectrum counts from the sample's Fermi level, and so lies several eV lower, so it's the distances between the lines here, the substrate's included, that compare with one. A shift is this line less the other, so that a positive one is a higher binding energy. Its initial-state part is the change in the depth of the shell's Kohn–Sham level without a hole, and its final-state part is the rest, which is negative where the hole is better screened. Satellites, multiplets and vibrations are left out.", "method": "Plane-wave PAW DFT in VASP 6.6.1, in r²SCAN, HSE06 and PBEsol, all on that one structure, with a cutoff of 450 eV, real-space projectors, Gaussian smearing of 0.05 eV, a shifted 2×2 mesh, and the Coulomb kernel cut off across the vacuum. The PAW files are Si_GW, C and H. Each energy is the difference of two self-consistent total energies, with and without the hole (ΔSCF). The hole is spherical and has no spin, and the rest of the core is frozen. The runs have no spin. The electron leaves the slab. Our own classical correction turns the thin slab, with a hole in every cell, into a thick solid with one hole. It treats the hole as a charge in a layered dielectric (after Komsa and Pasquarello, Phys. Rev. Lett. 110, 095505, 2013), whose permittivity is the slab's own answer to a field in r²SCAN. With a hole the bands' fillings are held, with few or no empty bands, so VASP's warnings of too few bands and of their order are expected. The energy is minimised until a step gains under 3 meV, or for at most 16 steps (twice, if those still gain over 30), in PBEsol from the ground state's orbitals, and then in each other functional from the last one's. That aims at the state which grows out of the ground state, though where the hole pulls an empty level down, electrons can drift into it. HSE06 took one point of that mesh, plus r²SCAN's change from there to the whole mesh. Charges are Bader's, from critic2, and count the hole's own. They're only a rough guide to a shift, since a hole makes its atom's basin swell, and the border between two atoms of one element moves easily. So a species' gain of Bader electrons overstates what the hole draws from the slab, most of all where its atom is bonded to the surface. A bond here is a distance within about 0.4 Å of the sum of two covalent radii. For H that is 0.3 Å, so a line's fragment may be named without an H that bridges to the surface.", "scale": "The calculation gives only differences, so each functional is made to match one measured line of each element, which no shift depends on: Si 2p3/2 at 107.1 eV in SiH4 gas (our estimate from the 107.3 eV that Ozaki et al., 2016 give for Si 2p, which we take for the doublet's centre); C 1s at 290.84 eV in CH4 gas (as given by Wang and Chong, 2025).", "known_errors": "Our lab check was on bare and ended faces of Si, Ge, diamond and SiC, small organic molecules on Si and Ge, and bare III–V faces. r²SCAN missed 31 measured shifts between two lines of one element in one sample by 0.12 eV on average, or 25% of their mean size (HSE06 by 0.12 eV and PBEsol by 0.14 eV), and by 0.6 at most, and had the right sign in 24 of the 25 of 0.2 eV or more. It missed 6 distances between lines of unlike elements by 0.17 eV on average, or 0.06% (HSE06 by 0.16 eV and PBEsol by 0.24 eV), and by 0.3 at most. In a change of those from one species or surface to another it missed by 0.23 eV, or 25% of the changes' mean size. That met our own marks. It had no case like this one, with such a species on this sort of substrate, so these values' errors may be larger. On the molecules by which we chose the PAW files, r²SCAN's shifts differed on average from those of all-electron PySCF, whose whole core relaxes, by 0.18 eV for Si (7%; 6 molecules; 0.11 eV in the final-state part alone) and 0.05 eV for C (1%; 10 molecules; 0.03 eV in the final-state part alone). In tests on a few insulators and semiconductors, a line moved by 0.03 eV on average and 0.16 at most with the holes twice as far apart, at the same coverage (21 holes, in PBEsol); by 0.03 eV on average and 0.10 at most with a thicker slab (9 holes, in PBEsol); by 0.01 eV on average and 0.08 at most with a finer k-mesh (15 holes, in PBEsol); by 0.03 eV on average and 0.13 at most with a cutoff of 600 eV and exact projectors (9 holes, in r²SCAN). Between our thin slabs of one compound, the distance of the substrate's own lines from each other varies by up to about 0.4 eV (0.7 in SrTiO₃). No shift of a surface species from a free molecule was checked against measurements, and such a one also has the error of the face's vacuum level. The lines are for this coverage, and include the field of the species in the other cells. In three PBEsol tests outside metals, a quarter of the coverage moved a line by 0.14 to 0.37 eV, or 14 to 27% of the species' change to the vacuum level. A line also depends on its structure: bonds 0.02 Å shorter moved one molecule's Hf 4f by 0.22 eV.", "substrate": {"about": "Its own lines are of a hole on one atom near the clean slab's middle, which is only 5 Å under its outermost atoms, moved by their initial-state shifts to the mean of that element's atoms there.", "binding_energy_eV": {"Si 2p3/2": {"r²SCAN": 105.53, "HSE06": 105.56, "PBEsol": 105.57}, "C 1s": {"r²SCAN": 287.81, "HSE06": 287.9, "PBEsol": 288.1}}, "standard_deviation_of_those_atoms'_levels_in_r²SCAN_eV": {"Si": 0.1, "C": 0.08}, "electronic_permittivity_in_the_slab's_middle_in_r²SCAN": 7.4, "change_of_the_vacuum_level_from_the_clean_face's_in_r²SCAN_eV": -0.43}, "lines": [{"line": "Si 2p3/2", "atom": "Si1", "which_is": "Si in SiH3, bonded to 3 H, and to C of the surface", "atoms_like_it_with_itself": 1, "bond_lengths_ang": {"H": [1.48, 1.48, 1.57], "surface C": [1.84]}, "height_over_the_clean_face's_outermost_heavy_atom_ang": 1.5, "binding_energy_eV": {"r²SCAN": 106.5, "HSE06": 106.59, "PBEsol": 106.4}, "shifts": [{"from": "the substrate's own line", "eV": {"r²SCAN": 0.96, "HSE06": 1.03, "PBEsol": 0.83}, "initial-state_part_in_r²SCAN_eV": 0.65, "final-state_part_in_r²SCAN_eV": 0.31}, {"from": "free SiH4's Si bonded to 4 H", "eV": {"r²SCAN": -0.6, "HSE06": -0.51, "PBEsol": -0.7}, "initial-state_part_in_r²SCAN_eV": 1.96, "final-state_part_in_r²SCAN_eV": -2.56}], "in_r²SCAN": {"bader_charge_without_and_with_the_hole_e": [2.62, 1.6], "species'_gain_of_bader_electrons_with_the_hole": 0.82, "correction_for_the_hole's_images_already_included_eV": 3.0}}, {"line": "C 1s", "atom": "C2", "which_is": "surface C bonded to 3 Si, and to Si of the species", "atoms_like_it_with_itself": 1, "bond_lengths_ang": {"Si": [1.84, 1.92, 1.93], "species Si": [1.84]}, "height_over_the_clean_face's_outermost_heavy_atom_ang": 0.0, "binding_energy_eV": {"r²SCAN": 288.66, "HSE06": 288.76, "PBEsol": 288.9}, "shifts": [{"from": "the substrate's own line", "eV": {"r²SCAN": 0.85, "HSE06": 0.87, "PBEsol": 0.79}, "initial-state_part_in_r²SCAN_eV": 0.71, "final-state_part_in_r²SCAN_eV": 0.14}], "in_r²SCAN": {"bader_charge_without_and_with_the_hole_e": [-2.74, -2.38], "correction_for_the_hole's_images_already_included_eV": 2.86}}, {"line": "Si 2p3/2", "atom": "Si3", "which_is": "surface Si bonded to H and 3 C", "atoms_like_it_with_itself": 1, "bond_lengths_ang": {"H": [1.48], "C": [1.82, 1.91, 1.92]}, "height_over_the_clean_face's_outermost_heavy_atom_ang": 0.0, "binding_energy_eV": {"r²SCAN": 105.38, "HSE06": 105.39, "PBEsol": 105.4}, "shifts": [{"from": "the substrate's own line", "eV": {"r²SCAN": -0.15, "HSE06": -0.17, "PBEsol": -0.17}, "initial-state_part_in_r²SCAN_eV": -0.44, "final-state_part_in_r²SCAN_eV": 0.29}], "in_r²SCAN": {"bader_charge_without_and_with_the_hole_e": [2.73, 1.77], "correction_for_the_hole's_images_already_included_eV": 2.85}}], "agreement_of_the_functionals": {"shifts_whose_sign_they_agree_on": 4, "shifts_whose_sign_they_disagree_on": 0, "their_mean_span": "0.12 eV, or 18% of the shifts' mean size"}, "clean_face's_top_atoms'_binding_energies_in_r²SCAN_eV": ["C bonded to 3 Si, 0.0 Å deep: 287.25", "Si bonded to 3 C, 0.3 Å deep: 105.29", "Si bonded to 4 C, 1.5 Å deep: 105.42", "C bonded to 4 Si, 1.5 Å deep: 287.97"], "structure": {"about": "In Å, with z along the outward normal. The atoms with lines are numbered, and the rest of the species and the slab's nearest atoms follow.", "cell_ang": [[10.652, 0.0, 0.0], [0.0, 10.068, 0.0], [0.0, 0.0, 23.0]], "atoms": ["Si1 0.00 0.00 0.00", "C2 0.69 0.81 -1.50", "Si3 0.64 2.73 -1.47", "H -0.05 -1.54 -0.29", "H -1.41 0.34 0.31", "H 0.86 0.09 1.20", "H 1.38 3.12 -0.25", "C -1.06 3.36 -1.60", "Si 2.34 0.06 -1.81", "Si 0.79 -2.43 -1.68", "C 1.56 3.31 -3.04", "Si -0.22 0.17 -3.09", "Si -3.08 0.07 -1.81", "C -0.22 -1.71 -3.08", "C 2.41 -1.66 -1.63", "Si -0.94 5.10 -1.75", "C 0.65 -4.19 -1.51", "Si 1.55 -4.86 -3.00", "Si -1.97 2.71 -3.03", "C -1.96 0.82 -3.07", "C 0.69 0.80 -4.61", "Si 3.32 2.72 -3.05", "C 3.36 0.83 -3.09", "Si 0.67 2.70 -4.60", "C -2.90 -1.66 -1.62", "Si -1.97 -2.34 -3.06"]}, "run_times": ["the ground state of a slab in VASP, in PBEsol and then r²SCAN, with its answer to a field (117 atoms): 485 s on 16 vCPUs (Intel Xeon).", "the ground state of a slab in VASP, in PBEsol and then r²SCAN and then HSE06 (117 atoms): 796 s on 16 vCPUs (Intel Xeon).", "a core hole of a slab in VASP, in PBEsol and then r²SCAN, 3 runs (117 atoms): 256 to 372 s each on 16 vCPUs (AMD EPYC, Intel Xeon).", "a core hole of a slab in VASP, in PBEsol and then r²SCAN and then HSE06, 3 runs (117 atoms): 541 to 728 s each on 16 vCPUs (Intel Xeon)."]}